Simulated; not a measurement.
{"formula": "LaPd2P", "space_group": "Cmcm", "property": "band gap", "method": {"name": "HSE06, without phonons or spin–orbit coupling", "program": "dft", "known_error": "In our tests HSE06 closed several narrow gaps, of up to 0.3 eV, and an optical one of 0.75 eV. A zero can also be false where the real crystal has a lower symmetry."}, "values": {"band_gap_eV": 0.0}, "structure": {"cell": {"a": 4.106, "b": 18.438, "c": 4.155}, "sites": [["La", "4c", 0, 0.1089, 0.25], ["Pd", "4c", 0, 0.4529, 0.25], ["Pd", "4c", 0, 0.7522, 0.25], ["P", "4c", 0, 0.3237, 0.25]], "relaxed_in": "r²SCAN", "starting_structure": "a calculated one from the Alexandria database"}, "ground_state": {"method": "r²SCAN", "program": "dft", "energy_above_hull_meV_per_atom": 122, "band_gap_eV": 0.0, "magnetic_order": "none"}, "run_times": {"this_property": ["HSE06 single point with band energies (8 atoms, 100 k-points, bands at 9 k-points): 26 s on 16 vCPUs (AMD EPYC)."]}}